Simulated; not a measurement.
{"formula": "KSH", "space_group": "P2_1/m", "property": "elastic stiffness", "method": {"name": "r²SCAN, from the stresses under strains of about 1% with the atoms relaxed, at 0 K", "program": "dft", "known_error": "In our tests of r²SCAN on semiconductors and insulators without moments, the bulk modulus was typically 6% from the measured one (167 crystals), and the shear modulus 4%, mostly too high (57)."}, "notes": ["The constants are the independent ones, in Voigt's notation, with x along a and y in the plane of a and b.", "The first three moduli are a polycrystal's, as Hill's means of Reuss's and Voigt's bounds, and they give the sound speeds and the Debye temperature. The hydrostatic bulk modulus is a single crystal's, in the limit of zero pressure. The minimum conductivity is Cahill's estimate of what vibrations alone would carry in the same solid fully disordered, at high temperature, and isn't the crystal's.", "An elastically stable crystal can still have unstable vibrations.", "The remaining notes are on the crystal's structure and ground state.", "The gap in r²SCAN is typically 20 to 30% too narrow, by our tests."], "caution": "Some of these results are doubtful; see the notes after them.", "structure": {"cell": {"a": 4.363, "b": 4.921, "c": 6.588, "beta": 100.96}, "sites": [["K", "2e", 0.2351, 0.25, 0.2622], ["H", "2e", 0.5276, 0.25, 0.8962], ["S", "2e", 0.2578, 0.25, 0.7578]], "relaxed_in": "r²SCAN", "starting_structure": "a calculated one from the Materials Project"}, "values": {"bulk_modulus_GPa": 16.1, "shear_modulus_GPa": 7.5, "young_modulus_GPa": 19.4, "poisson_ratio": 0.3, "elastically_stable": true, "elastic_constants_GPa": {"C11": 22.8, "C12": 17.8, "C13": 5.3, "C22": 28.6, "C23": 7.1, "C33": 36.3, "C44": 3.8, "C55": 6.4, "C66": 16.1, "C15": 0.4, "C25": -2.2, "C35": -3.5, "C46": 1.3}, "density_g_per_cm3": 1.73, "hydrostatic_bulk_modulus_GPa": 15.7, "bulk_modulus_bounds_GPa": [15.7, 16.5], "shear_modulus_bounds_GPa": [5.8, 9.1], "universal_anisotropy_index": 2.8, "bulk_over_shear_modulus": 2.15, "young_moduli_along_x_y_z_GPa": [11.1, 13.6, 32.9], "linear_compressibilities_along_x_y_z_per_TPa": [28.3, 13.0, 22.3], "longitudinal_sound_speed_km_per_s": 3.88, "transverse_sound_speed_km_per_s": 2.08, "mean_sound_speed_km_per_s": 2.32, "debye_temperature_K": 243, "minimum_lattice_thermal_conductivity_W_per_m_K": 0.55}, "measured": ["Measured on KHS (B22, R-3m): density 1.71 g/cm³.", "Measured on KHS (trigonal, R-3m): density 1.7 g/cm³."], "ground_state": {"method": "r²SCAN", "program": "dft", "energy_above_hull_meV_per_atom": 0, "magnetic_order": "none"}, "notes_on_the_results": {"notes": ["The crystal is so anisotropic that its polycrystal's shear modulus, and what follows from that, is only a rough guide."]}, "run_times": {"this_property": ["r²SCAN relaxation in a fixed cell for the elastic constants, 5 runs (6 atoms, 140 k-points): from 10 s (3 steps) to 13 s (4 steps) on 4 vCPUs (AMD EPYC), summing to 60 s.", "r²SCAN relaxation in a fixed cell for the elastic constants, 4 runs (6 atoms, 140 k-points): from 9 s (5 steps) to 10 s (4 steps) on 16 vCPUs (AMD EPYC), summing to 38 s.", "Together these used 14 vCPU-minutes."]}}